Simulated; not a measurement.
{"pair": "H–K", "atomic_numbers": [1, 19], "series": ["Short-range repulsion between H and another atom", "Short-range repulsion between K and another atom"], "about": "The energy of two neutral atoms as they're pushed together, over that of the separate atoms in the same method. It sets how an ion scatters and slows in plasma etching, sputtering and implantation. Each value is that of the lowest electronic state found with the nuclei at rest. A real collision can be too fast to stay in that state, and can eject electrons, and in a solid the neighbours change the last few eV.", "method": "All-electron calculations in PySCF, spin-unrestricted, with scalar relativity (spin-free X2C), Gaussian nuclei, density fitting and no spin–orbit coupling. The basis is Dyall's uncontracted all-electron triple-zeta one, to which we added even-tempered diffuse functions, and d and f functions in its gaps. It has no counterpoise correction. Of the functionals, r²SCAN is the main one, and only ωB97M-V has a term for dispersion.", "search": "At each distance r²SCAN searched the spins and the numbers of filled σ, π, δ and φ orbitals, in the like double-zeta basis, with real orbitals and the symmetry C2v. It moved one electron at a time, tried the neighbouring distances' configurations and orbitals, and tried opposite spins on the two atoms. The other methods ranked up to twelve of its configurations within 2 eV of its lowest, in that basis. Its own lowest few and each of theirs were then run in the triple-zeta basis, where each method gives its lowest. They all start from r²SCAN's orbitals, so they can miss a state that it puts higher or lacks, as where Hartree–Fock would part the two spins further, or slide into another of the same symmetry. No solution's stability was tested, so one may be a saddle point, and too high. For each free atom, up to eight within 2 eV were run in every method. A d-block atom was also run from every high-spin filling of its s and d orbitals, and of their hybrids. Under about 100 eV, Hartree–Fock then made a like search of its own for the pair, and gives the lower of its two results. MP2 and CCSD(T) weren't run on that search's states.", "correlated_methods": "CCSD(T) is unrestricted MP2 in the triple-zeta basis, plus the difference between CCSD(T) and MP2 in the double-zeta one, without its highest empty orbitals. For the pair it's the lowest over the configurations that are lowest in r²SCAN, ωB97M-V or MP2. A run with an amplitude over 0.6 has broken down, and isn't counted, for the pair or for an atom. CCSD(T) also needs the same Hartree–Fock determinant in both bases. So under 100 eV it isn't given where a jump in the difference between their MP2 correlation energies suggests otherwise, as at about 0.2% of points. MP2 and CCSD(T) correlate all 20 electrons.", "formulas": "ZBL, Kr–C and Molière aren't calculations of this pair. They're the general screened Coulomb formulas that simulators of sputtering and implantation use, with the last two on Firsov's screening length, as in SDTrimSP's manual (Mutzke et al., report IPP 2019-02).", "numerical_checks": "A sample of 89 pairs was searched again, about twice as widely. Atoms with open d shells are the hardest to search, and there is one such atom in 39 of those pairs, and two in 14. Of the sample's 1845 distances, the second search was over 0.05 eV lower at 5 (at worst by 0.08 eV, for Mg–La at 2.2 Å, or 4% of its energy of 2.11 eV), and the first at 4 (at worst by 0.12 eV, for Br–Zr at 2 Å, or 7.1% of its energy of -1.67 eV). At 24 test geometries of 12 pairs, a much finer grid, exact integrals on the same density, and dropping fewer nearly dependent functions each moved r²SCAN's repulsion by at most 0.004 eV, and at most 0.7%.", "lab_check": "This sort of pair hasn't been checked against measurements, which we have only for pairs of noble gases. Pairs of noble gases missed our check against 26 curves of 14 pairs, which were fitted to the scattering of fast beams between 1954 and 1974, and mostly come from one review (Leonas, Sov. Phys. Usp. 15, 266 (1973)). At the middles of those curves, from 0.4 to 78 eV, r²SCAN's closest approach is off by a mean 5.4% (the mark was 5%, the signed mean is +3.7% and the worst 13%), CCSD(T)'s by 5.4% and the ZBL formula's by 9.7%. In its changes between pairs, of a mean 0.61 Å, r²SCAN is off by 21% (the mark was a third), with the right sign in 219 of the 222 over 0.1 Å.", "doubts": ["Some of these results are doubtful; see the notes after them."], "free_atoms_in_r²SCAN": {"H": {"spin": 1, "highest_filled_level_eV": -8.03}, "K": {"spin": 1, "highest_filled_level_eV": -2.59}}, "energies_eV": [{"distance_Å": 0.05, "r²SCAN": 3925.0, "LDA": 3924.9, "PBE0": 3925.0, "ωB97M-V": 3924.9, "Hartree–Fock": 3926.3, "MP2": 3924.9, "CCSD(T)": 3924.8, "ZBL": 3925.0, "Kr–C": 4039.6, "Molière": 3846.5}, {"distance_Å": 0.07, "r²SCAN": 2516.0, "LDA": 2515.7, "PBE0": 2515.9, "ωB97M-V": 2515.9, "Hartree–Fock": 2517.3, "MP2": 2515.8, "CCSD(T)": 2515.7, "ZBL": 2500.6, "Kr–C": 2585.7, "Molière": 2459.0}, {"distance_Å": 0.1, "r²SCAN": 1507.9, "LDA": 1507.5, "PBE0": 1507.7, "ωB97M-V": 1507.7, "Hartree–Fock": 1509.0, "MP2": 1507.6, "CCSD(T)": 1507.4, "ZBL": 1495.1, "Kr–C": 1552.4, "Molière": 1479.3}, {"distance_Å": 0.125, "r²SCAN": 1068.5, "LDA": 1068.1, "PBE0": 1068.3, "ωB97M-V": 1068.2, "Hartree–Fock": 1069.6, "MP2": 1068.1, "CCSD(T)": 1067.9, "ZBL": 1059.0, "Kr–C": 1102.5, "Molière": 1052.8}, {"distance_Å": 0.15, "r²SCAN": 796.7, "LDA": 796.2, "PBE0": 796.6, "ωB97M-V": 796.4, "Hartree–Fock": 797.9, "MP2": 796.4, "CCSD(T)": 796.2, "ZBL": 786.6, "Kr–C": 821.3, "Molière": 785.5}, {"distance_Å": 0.2, "r²SCAN": 493.6, "LDA": 492.8, "PBE0": 493.6, "ωB97M-V": 493.5, "Hartree–Fock": 495.2, "MP2": 493.7, "CCSD(T)": 493.4, "ZBL": 475.5, "Kr–C": 500.9, "Molière": 480.2}, {"distance_Å": 0.25, "r²SCAN": 335.2, "LDA": 334.3, "PBE0": 335.2, "ωB97M-V": 335.2, "Hartree–Fock": 337.1, "MP2": 335.7, "CCSD(T)": 335.3, "ZBL": 311.1, "Kr–C": 331.8, "Molière": 319.3}, {"distance_Å": 0.3, "r²SCAN": 238.9, "LDA": 237.8, "PBE0": 238.9, "ωB97M-V": 238.8, "Hartree–Fock": 240.8, "MP2": 239.5, "CCSD(T)": 239.1, "ZBL": 214.3, "Kr–C": 232.0, "Molière": 224.9}, {"distance_Å": 0.35, "r²SCAN": 174.1, "LDA": 173.1, "PBE0": 174.2, "ωB97M-V": 174.0, "Hartree–Fock": 176.1, "MP2": 174.8, "CCSD(T)": 174.4, "ZBL": 153.2, "Kr–C": 168.6, "Molière": 165.3}, {"distance_Å": 0.4, "r²SCAN": 128.5, "LDA": 127.6, "PBE0": 128.6, "ωB97M-V": 128.4, "Hartree–Fock": 130.4, "MP2": 129.2, "CCSD(T)": 128.8, "ZBL": 112.6, "Kr–C": 126.0, "Molière": 125.6}, {"distance_Å": 0.45, "r²SCAN": 95.86, "LDA": 95.03, "PBE0": 95.93, "ωB97M-V": 95.67, "Hartree–Fock": 97.62, "MP2": 96.5, "CCSD(T)": 96.08, "ZBL": 84.78, "Kr–C": 96.24, "Molière": 97.85}, {"distance_Å": 0.5, "r²SCAN": 72.27, "LDA": 71.52, "PBE0": 72.34, "ωB97M-V": 72.08, "Hartree–Fock": 73.89, "MP2": 72.87, "CCSD(T)": 72.46, "ZBL": 65.03, "Kr–C": 74.82, "Molière": 77.81}, {"distance_Å": 0.6, "r²SCAN": 42.66, "LDA": 42.05, "PBE0": 42.72, "ωB97M-V": 42.55, "Hartree–Fock": 44.03, "MP2": 43.19, "CCSD(T)": 42.86, "ZBL": 40.06, "Kr–C": 47.13, "Molière": 51.48}, {"distance_Å": 0.7, "r²SCAN": 26.54, "LDA": 26.16, "PBE0": 26.64, "ωB97M-V": 26.71, "Hartree–Fock": 27.82, "MP2": 27.09, "CCSD(T)": 26.95, "ZBL": 25.9, "Kr–C": 30.99, "Molière": 35.56}, {"distance_Å": 0.8, "r²SCAN": 17.48, "LDA": 17.1, "PBE0": 17.6, "ωB97M-V": 17.7, "Hartree–Fock": 18.79, "MP2": 18.07, "CCSD(T)": 17.93, "ZBL": 17.37, "Kr–C": 21.07, "Molière": 25.29}, {"distance_Å": 0.9, "r²SCAN": 12.14, "LDA": 11.54, "PBE0": 12.26, "ωB97M-V": 12.27, "Hartree–Fock": 13.53, "MP2": 12.75, "CCSD(T)": 12.42, "ZBL": 11.99, "Kr–C": 14.71, "Molière": 18.36}, {"distance_Å": 1.0, "r²SCAN": 8.398, "LDA": 7.736, "PBE0": 8.529, "ωB97M-V": 8.451, "Hartree–Fock": 10.04, "MP2": 8.864, "CCSD(T)": 8.652, "ZBL": 8.474, "Kr–C": 10.51, "Molière": 13.53}, {"distance_Å": 1.1, "r²SCAN": 5.729, "LDA": 5.095, "PBE0": 5.847, "ωB97M-V": 5.756, "Hartree–Fock": 7.498, "MP2": 6.162, "CCSD(T)": 5.963, "ZBL": 6.101, "Kr–C": 7.646, "Molière": 10.09}, {"distance_Å": 1.2, "r²SCAN": 3.758, "LDA": 3.162, "PBE0": 3.86, "ωB97M-V": 3.747, "Hartree–Fock": 5.549, "MP2": 4.15, "CCSD(T)": 3.95, "ZBL": 4.462, "Kr–C": 5.651, "Molière": 7.597}, {"distance_Å": 1.3, "r²SCAN": 2.255, "LDA": 1.707, "PBE0": 2.345, "ωB97M-V": 2.207, "Hartree–Fock": 3.959, "MP2": 2.604, "CCSD(T)": 2.397, "ZBL": 3.307, "Kr–C": 4.232, "Molière": 5.76}, {"distance_Å": 1.4, "r²SCAN": 1.1, "LDA": 0.602, "PBE0": 1.181, "ωB97M-V": 1.019, "Hartree–Fock": 2.651, "MP2": 1.408, "CCSD(T)": 1.194, "ZBL": 2.48, "Kr–C": 3.204, "Molière": 4.395}, {"distance_Å": 1.5, "r²SCAN": 0.216, "LDA": -0.232, "PBE0": 0.294, "ωB97M-V": 0.111, "Hartree–Fock": 1.634, "MP2": 0.492, "CCSD(T)": 0.271, "ZBL": 1.879, "Kr–C": 2.45, "Molière": 3.371}, {"distance_Å": 1.6, "r²SCAN": -0.45, "LDA": -0.852, "PBE0": -0.373, "ωB97M-V": -0.573, "Hartree–Fock": 0.857, "MP2": -0.198, "CCSD(T)": -0.424, "ZBL": 1.437, "Kr–C": 1.887, "Molière": 2.597}, {"distance_Å": 1.8, "r²SCAN": -1.294, "LDA": -1.618, "PBE0": -1.211, "ωB97M-V": -1.437, "Hartree–Fock": -0.151, "MP2": -1.065, "CCSD(T)": -1.302, "ZBL": 0.862, "Kr–C": 1.143, "Molière": 1.56}], "closest_approach": {"about": "The turning point of a head-on collision with that energy in the centre-of-mass frame, by interpolating each method's energies.", "values": [{"energy_eV": 1, "distance_Å": {"r²SCAN": 1.41, "LDA": 1.361, "PBE0": 1.418, "ωB97M-V": 1.402, "Hartree–Fock": 1.581, "MP2": 1.441, "CCSD(T)": 1.419, "ZBL": 1.74, "Kr–C": 1.855, "Molière": 1.978}, "formulas'_errors_in_%_of_r²SCAN's_distance": {"ZBL": 23.4, "Kr–C": 31.5, "Molière": 40.3}, "of_the_methods_but_Hartree–Fock": {"spread_in_%_of_r²SCAN's_distance": 5.7, "against_ZBL": "all stop the atoms closer together"}}, {"energy_eV": 3, "distance_Å": {"r²SCAN": 1.247, "LDA": 1.21, "PBE0": 1.253, "ωB97M-V": 1.245, "Hartree–Fock": 1.371, "MP2": 1.272, "CCSD(T)": 1.258, "ZBL": 1.333, "Kr–C": 1.424, "Molière": 1.545}, "formulas'_errors_in_%_of_r²SCAN's_distance": {"ZBL": 6.9, "Kr–C": 14.2, "Molière": 23.8}, "of_the_methods_but_Hartree–Fock": {"spread_in_%_of_r²SCAN's_distance": 5.0, "against_ZBL": "all stop the atoms closer together"}}, {"energy_eV": 10, "distance_Å": {"r²SCAN": 0.953, "LDA": 0.936, "PBE0": 0.956, "ωB97M-V": 0.955, "Hartree–Fock": 1.001, "MP2": 0.967, "CCSD(T)": 0.96, "ZBL": 0.952, "Kr–C": 1.015, "Molière": 1.103}, "formulas'_errors_in_%_of_r²SCAN's_distance": {"ZBL": -0.1, "Kr–C": 6.5, "Molière": 15.8}, "of_the_methods_but_Hartree–Fock": {"spread_in_%_of_r²SCAN's_distance": 3.2, "against_ZBL": "they disagree on the sign"}}, {"energy_eV": 30, "distance_Å": {"r²SCAN": 0.673, "LDA": 0.67, "PBE0": 0.674, "ωB97M-V": 0.674, "Hartree–Fock": 0.682, "MP2": 0.677, "CCSD(T)": 0.676, "ZBL": 0.665, "Kr–C": 0.708, "Molière": 0.749}, "formulas'_errors_in_%_of_r²SCAN's_distance": {"ZBL": -1.1, "Kr–C": 5.2, "Molière": 11.3}, "of_the_methods_but_Hartree–Fock": {"spread_in_%_of_r²SCAN's_distance": 1.0, "against_ZBL": "all stop the atoms farther apart"}}, {"energy_eV": 100, "distance_Å": {"r²SCAN": 0.4427, "LDA": 0.4412, "PBE0": 0.4428, "ωB97M-V": 0.4423, "Hartree–Fock": 0.4458, "MP2": 0.4438, "CCSD(T)": 0.443, "ZBL": 0.4205, "Kr–C": 0.4427, "Molière": 0.4455}, "formulas'_errors_in_%_of_r²SCAN's_distance": {"ZBL": -5.0, "Kr–C": 0.0, "Molière": 0.6}, "of_the_methods_but_Hartree–Fock": {"spread_in_%_of_r²SCAN's_distance": 0.6, "against_ZBL": "all stop the atoms farther apart"}}, {"energy_eV": 300, "distance_Å": {"r²SCAN": 0.2658, "LDA": 0.2653, "PBE0": 0.2658, "ωB97M-V": 0.2658, "Hartree–Fock": 0.2668, "MP2": 0.2661, "CCSD(T)": 0.2659, "ZBL": 0.2546, "Kr–C": 0.2635, "Molière": 0.2584}, "formulas'_errors_in_%_of_r²SCAN's_distance": {"ZBL": -4.2, "Kr–C": -0.9, "Molière": -2.8}, "of_the_methods_but_Hartree–Fock": {"spread_in_%_of_r²SCAN's_distance": 0.3, "against_ZBL": "all stop the atoms farther apart"}}, {"energy_eV": 1000, "distance_Å": {"r²SCAN": 0.1303, "LDA": 0.1303, "PBE0": 0.1303, "ωB97M-V": 0.1303, "Hartree–Fock": 0.1304, "MP2": 0.1303, "CCSD(T)": 0.1303, "ZBL": 0.1296, "Kr–C": 0.1329, "Molière": 0.1291}, "formulas'_errors_in_%_of_r²SCAN's_distance": {"ZBL": -0.6, "Kr–C": 2.0, "Molière": -0.9}, "of_the_methods_but_Hartree–Fock": {"spread_in_%_of_r²SCAN's_distance": 0.0, "against_ZBL": "all stop the atoms farther apart"}}, {"energy_eV": 3000, "distance_Å": {"r²SCAN": 0.0615, "LDA": 0.0615, "PBE0": 0.0615, "ωB97M-V": 0.0615, "Hartree–Fock": 0.0615, "MP2": 0.0615, "CCSD(T)": 0.0615, "ZBL": 0.0613, "Kr–C": 0.0627, "Molière": 0.0604}, "formulas'_errors_in_%_of_r²SCAN's_distance": {"ZBL": -0.3, "Kr–C": 2.1, "Molière": -1.7}, "of_the_methods_but_Hartree–Fock": {"spread_in_%_of_r²SCAN's_distance": 0.0, "against_ZBL": "all stop the atoms farther apart"}}]}, "momentum_transfer_cross_section": {"about": "The classical scattering integral of 1 − cos θ over the impact area, at that energy in the centre-of-mass frame, by our own quadrature. A calculated curve counts only where it's positive, so the pair's attraction is left out. The nuclear stopping is the energy that the moving atom loses to one at rest, integrated over the impact area, and so is that area times half its loss in a head-on collision. It's for the elements' mean masses, and leaves out electronic stopping.", "values": [{"energy_eV": 100, "area_Å²": {"r²SCAN": 0.832, "LDA": 0.826, "PBE0": 0.833, "ωB97M-V": 0.831, "Hartree–Fock": 0.846, "MP2": 0.838, "CCSD(T)": 0.835, "ZBL": 0.771, "Kr–C": 0.865, "Molière": 0.92}, "formulas'_errors_in_%_of_r²SCAN's_area": {"ZBL": -7.3, "Kr–C": 4.0, "Molière": 10.6}, "nuclear_stopping": {"H on K": {"energy_in_the_laboratory_eV": 103, "eV_Å²": {"r²SCAN": 4.18, "ZBL": 3.88}}, "K on H": {"energy_in_the_laboratory_eV": 3979, "eV_Å²": {"r²SCAN": 162.0, "ZBL": 150.0}}}}, {"energy_eV": 300, "area_Å²": {"r²SCAN": 0.344, "LDA": 0.342, "PBE0": 0.344, "ωB97M-V": 0.343, "Hartree–Fock": 0.347, "MP2": 0.345, "CCSD(T)": 0.344, "ZBL": 0.308, "Kr–C": 0.337, "Molière": 0.333}, "formulas'_errors_in_%_of_r²SCAN's_area": {"ZBL": -10.2, "Kr–C": -2.1, "Molière": -3.1}, "nuclear_stopping": {"H on K": {"energy_in_the_laboratory_eV": 308, "eV_Å²": {"r²SCAN": 5.18, "ZBL": 4.65}}, "K on H": {"energy_in_the_laboratory_eV": 11936, "eV_Å²": {"r²SCAN": 201.0, "ZBL": 180.0}}}}, {"energy_eV": 1000, "area_Å²": {"r²SCAN": 0.0967, "LDA": 0.0965, "PBE0": 0.0967, "ωB97M-V": 0.0967, "Hartree–Fock": 0.097, "MP2": 0.0967, "CCSD(T)": 0.0967, "ZBL": 0.0921, "Kr–C": 0.0979, "Molière": 0.0936}, "formulas'_errors_in_%_of_r²SCAN's_area": {"ZBL": -4.7, "Kr–C": 1.2, "Molière": -3.2}, "nuclear_stopping": {"H on K": {"energy_in_the_laboratory_eV": 1026, "eV_Å²": {"r²SCAN": 4.86, "ZBL": 4.63}}, "K on H": {"energy_in_the_laboratory_eV": 39788, "eV_Å²": {"r²SCAN": 189.0, "ZBL": 180.0}}}}, {"energy_eV": 3000, "area_Å²": {"r²SCAN": 0.0251, "LDA": 0.0251, "PBE0": 0.0251, "ωB97M-V": 0.0251, "Hartree–Fock": 0.0251, "MP2": 0.0251, "CCSD(T)": 0.0251, "ZBL": 0.0245, "Kr–C": 0.0259, "Molière": 0.0243}, "formulas'_errors_in_%_of_r²SCAN's_area": {"ZBL": -2.1, "Kr–C": 3.1, "Molière": -3.0}, "nuclear_stopping": {"H on K": {"energy_in_the_laboratory_eV": 3077, "eV_Å²": {"r²SCAN": 3.78, "ZBL": 3.7}}, "K on H": {"energy_in_the_laboratory_eV": 119364, "eV_Å²": {"r²SCAN": 147.0, "ZBL": 144.0}}}}]}, "electronic_states": {"about": "In r²SCAN. The screening is the energy as a share of the bare nuclei's repulsion. The spin is the excess of electrons with one spin over those with the other, or 2S. Where S² is well over S(S + 1), the determinant mixes several spin states, and its spin needn't be the true ground state's. Other methods' spins are given where their lowest configuration's differs. A dipole is positive if the second atom's end is. The next configuration's energy is over the lowest's, and is given only where one that was run lies within 1 eV. It has to differ in its numbers of σ, π, δ or φ electrons, or of doubly filled orbitals.", "values": [{"distance_Å": 0.05, "screening": 0.717, "electrons": "12 σ, 8 π", "spin": 0, "S²": 0.0, "highest_filled_level_eV": -3.77, "dipole_D": 0.44, "starts_tried": 11}, {"distance_Å": 0.07, "screening": 0.644, "electrons": "12 σ, 8 π", "spin": 0, "S²": 0.0, "highest_filled_level_eV": -3.77, "dipole_D": 0.7, "starts_tried": 12}, {"distance_Å": 0.1, "screening": 0.551, "electrons": "12 σ, 8 π", "spin": 0, "S²": 0.23, "highest_filled_level_eV": -3.69, "dipole_D": 0.91, "next_configuration_eV": 0.85, "starts_tried": 13}, {"distance_Å": 0.125, "screening": 0.488, "electrons": "12 σ, 8 π", "spin": 0, "S²": 0.4, "highest_filled_level_eV": -3.61, "dipole_D": 0.86, "next_configuration_eV": 0.63, "starts_tried": 12}, {"distance_Å": 0.15, "screening": 0.437, "electrons": "12 σ, 8 π", "spin": 0, "S²": 0.57, "highest_filled_level_eV": -3.49, "dipole_D": 0.68, "next_configuration_eV": 0.39, "starts_tried": 13}, {"distance_Å": 0.2, "screening": 0.361, "electrons": "12 σ, 8 π", "spin": 2, "S²": 2.0, "highest_filled_level_eV": -2.22, "dipole_D": -0.14, "spin_in_other_methods": {"LDA": 0, "PBE0": 0, "ωB97M-V": 0, "Hartree–Fock": 0, "MP2": 0, "CCSD(T)": 0}, "next_configuration_eV": 0.03, "starts_tried": 13}, {"distance_Å": 0.25, "screening": 0.306, "electrons": "12 σ, 8 π", "spin": 2, "S²": 2.0, "highest_filled_level_eV": -2.59, "dipole_D": -0.38, "spin_in_other_methods": {"LDA": 0, "PBE0": 0, "ωB97M-V": 0, "CCSD(T)": 0}, "next_configuration_eV": 0.05, "starts_tried": 13}, {"distance_Å": 0.3, "screening": 0.262, "electrons": "12 σ, 8 π", "spin": 0, "S²": 0.49, "highest_filled_level_eV": -2.88, "dipole_D": 2.26, "next_configuration_eV": 0.11, "starts_tried": 12}, {"distance_Å": 0.35, "screening": 0.223, "electrons": "12 σ, 8 π", "spin": 0, "S²": 0.28, "highest_filled_level_eV": -2.85, "dipole_D": 2.74, "next_configuration_eV": 0.29, "starts_tried": 10}, {"distance_Å": 0.4, "screening": 0.188, "electrons": "12 σ, 8 π", "spin": 0, "S²": 0.15, "highest_filled_level_eV": -2.87, "dipole_D": 2.95, "next_configuration_eV": 0.39, "starts_tried": 10}, {"distance_Å": 0.45, "screening": 0.158, "electrons": "12 σ, 8 π", "spin": 0, "S²": 0.14, "highest_filled_level_eV": -2.89, "dipole_D": 3.0, "next_configuration_eV": 0.4, "starts_tried": 10}, {"distance_Å": 0.5, "screening": 0.132, "electrons": "12 σ, 8 π", "spin": 0, "S²": 0.23, "highest_filled_level_eV": -2.9, "dipole_D": 2.93, "next_configuration_eV": 0.32, "starts_tried": 10}, {"distance_Å": 0.6, "screening": 0.0936, "electrons": "12 σ, 8 π", "spin": 0, "S²": 0.55, "highest_filled_level_eV": -2.91, "dipole_D": 2.52, "next_configuration_eV": 0.07, "starts_tried": 11}, {"distance_Å": 0.7, "screening": 0.0679, "electrons": "12 σ, 8 π", "spin": 2, "S²": 2.0, "highest_filled_level_eV": -2.92, "dipole_D": 0.94, "starts_tried": 11}, {"distance_Å": 0.8, "screening": 0.0511, "electrons": "12 σ, 8 π", "spin": 2, "S²": 2.0, "highest_filled_level_eV": -2.86, "dipole_D": 1.54, "starts_tried": 13}, {"distance_Å": 0.9, "screening": 0.0399, "electrons": "12 σ, 8 π", "spin": 0, "S²": 0.55, "highest_filled_level_eV": -2.84, "dipole_D": 1.35, "spin_in_other_methods": {"Hartree–Fock": 2}, "next_configuration_eV": 0.05, "starts_tried": 10}, {"distance_Å": 1.0, "screening": 0.0307, "electrons": "12 σ, 8 π", "spin": 0, "S²": 0.0, "highest_filled_level_eV": -2.83, "dipole_D": 1.67, "next_configuration_eV": 0.51, "starts_tried": 8}, {"distance_Å": 1.1, "screening": 0.023, "electrons": "12 σ, 8 π", "spin": 0, "S²": 0.0, "highest_filled_level_eV": -2.93, "dipole_D": 2.39, "next_configuration_eV": 0.98, "starts_tried": 8}, {"distance_Å": 1.2, "screening": 0.0165, "electrons": "12 σ, 8 π", "spin": 0, "S²": 0.0, "highest_filled_level_eV": -3.06, "dipole_D": 3.1, "starts_tried": 8}, {"distance_Å": 1.3, "screening": 0.0107, "electrons": "12 σ, 8 π", "spin": 0, "S²": 0.0, "highest_filled_level_eV": -3.18, "dipole_D": 3.77, "starts_tried": 8}, {"distance_Å": 1.4, "screening": 0.00563, "electrons": "12 σ, 8 π", "spin": 0, "S²": 0.0, "highest_filled_level_eV": -3.28, "dipole_D": 4.4, "starts_tried": 8}, {"distance_Å": 1.5, "screening": 0.00119, "electrons": "12 σ, 8 π", "spin": 0, "S²": 0.0, "highest_filled_level_eV": -3.37, "dipole_D": 4.96, "starts_tried": 8}, {"distance_Å": 1.6, "screening": -0.00263, "electrons": "12 σ, 8 π", "spin": 0, "S²": 0.0, "highest_filled_level_eV": -3.43, "dipole_D": 5.47, "starts_tried": 6}, {"distance_Å": 1.8, "screening": -0.00851, "electrons": "12 σ, 8 π", "spin": 0, "S²": 0.0, "highest_filled_level_eV": -3.48, "dipole_D": 6.35, "starts_tried": 6}]}, "convergence_with_the_basis": [{"distance_Å": 0.07, "r²SCAN_eV": {"double_zeta": 2516.7, "triple_zeta": 2516.0, "quadruple_zeta": 2515.8}, "triple_over_quadruple_in_%": 0.0}, {"distance_Å": 0.25, "r²SCAN_eV": {"double_zeta": 335.6, "triple_zeta": 335.2, "quadruple_zeta": 335.1}, "triple_over_quadruple_in_%": 0.0}, {"distance_Å": 0.7, "r²SCAN_eV": {"double_zeta": 26.92, "triple_zeta": 26.54, "quadruple_zeta": 26.47}, "triple_over_quadruple_in_%": 0.2}, {"distance_Å": 1.2, "r²SCAN_eV": {"double_zeta": 3.823, "triple_zeta": 3.758, "quadruple_zeta": 3.746}, "triple_over_quadruple_in_%": 0.3}], "against_VASP": {"about": "How close VASP's PAW files can come. These are other runs than those above: r²SCAN without spin and with Fermi smearing of 0.3 eV, for the pair and its atoms, so that both codes treat spin and occupations alike. The values are free energies. VASP had its PBE-made files, a cubic box of 11 Å and the stated cutoff. Its error is against PySCF with all electrons, and includes those of its frozen cores, its overlapping spheres, its cutoff and its box, and that of PySCF's basis. The box's reached 3.5% in tests with Cs, at 3 eV. VASP's error is given as a percentage only where the all-electron repulsion is over 3 eV. A null is a run that didn't converge or finish, as VASP's may not where its spheres overlap far.", "values": [{"distance_Å": 0.3, "all_electrons_eV": 238.0, "VASP_eV": {"H and K_pv at 400 eV": 199.9, "H and K_sv at 400 eV": 204.5, "H_h_GW and K_sv_GW at 900 eV": 222.3}, "error_in_%": {"H and K_pv at 400 eV": -16.0, "H and K_sv at 400 eV": -14.1, "H_h_GW and K_sv_GW at 900 eV": -6.6}}, {"distance_Å": 0.35, "all_electrons_eV": 173.3, "VASP_eV": {"H and K_pv at 400 eV": 153.9, "H and K_sv at 400 eV": 153.5, "H_h_GW and K_sv_GW at 900 eV": 167.5}, "error_in_%": {"H and K_pv at 400 eV": -11.2, "H and K_sv at 400 eV": -11.4, "H_h_GW and K_sv_GW at 900 eV": -3.3}}, {"distance_Å": 0.4, "all_electrons_eV": 127.7, "VASP_eV": {"H and K_pv at 400 eV": 120.3, "H and K_sv at 400 eV": 118.1, "H_h_GW and K_sv_GW at 900 eV": 127.9}, "error_in_%": {"H and K_pv at 400 eV": -5.8, "H and K_sv at 400 eV": -7.5, "H_h_GW and K_sv_GW at 900 eV": 0.1}}, {"distance_Å": 0.45, "all_electrons_eV": 95.04, "VASP_eV": {"H and K_pv at 400 eV": 95.03, "H and K_sv at 400 eV": 92.57, "H_h_GW and K_sv_GW at 900 eV": 98.33}, "error_in_%": {"H and K_pv at 400 eV": 0.0, "H and K_sv at 400 eV": -2.6, "H_h_GW and K_sv_GW at 900 eV": 3.5}}, {"distance_Å": 0.5, "all_electrons_eV": 71.45, "VASP_eV": {"H and K_pv at 400 eV": 75.63, "H and K_sv at 400 eV": 73.32, "H_h_GW and K_sv_GW at 900 eV": 75.91}, "error_in_%": {"H and K_pv at 400 eV": 5.9, "H and K_sv at 400 eV": 2.6, "H_h_GW and K_sv_GW at 900 eV": 6.3}}, {"distance_Å": 0.6, "all_electrons_eV": 41.85, "VASP_eV": {"H and K_pv at 400 eV": 48.7, "H and K_sv at 400 eV": 46.57, "H_h_GW and K_sv_GW at 900 eV": 45.67}, "error_in_%": {"H and K_pv at 400 eV": 16.4, "H and K_sv at 400 eV": 11.3, "H_h_GW and K_sv_GW at 900 eV": 9.1}}, {"distance_Å": 0.7, "all_electrons_eV": 25.94, "VASP_eV": {"H and K_pv at 400 eV": 31.9, "H and K_sv at 400 eV": 29.95, "H_h_GW and K_sv_GW at 900 eV": 28.03}, "error_in_%": {"H and K_pv at 400 eV": 23.0, "H and K_sv at 400 eV": 15.5, "H_h_GW and K_sv_GW at 900 eV": 8.1}}, {"distance_Å": 0.8, "all_electrons_eV": 16.92, "VASP_eV": {"H and K_pv at 400 eV": 21.17, "H and K_sv at 400 eV": 19.41, "H_h_GW and K_sv_GW at 900 eV": 17.79}, "error_in_%": {"H and K_pv at 400 eV": 25.1, "H and K_sv at 400 eV": 14.7, "H_h_GW and K_sv_GW at 900 eV": 5.2}}, {"distance_Å": 0.9, "all_electrons_eV": 11.32, "VASP_eV": {"H and K_pv at 400 eV": 14.14, "H and K_sv at 400 eV": 12.63, "H_h_GW and K_sv_GW at 900 eV": 11.66}, "error_in_%": {"H and K_pv at 400 eV": 24.9, "H and K_sv at 400 eV": 11.6, "H_h_GW and K_sv_GW at 900 eV": 3.0}}, {"distance_Å": 1.0, "all_electrons_eV": 7.59, "VASP_eV": {"H and K_pv at 400 eV": 9.398, "H and K_sv at 400 eV": 8.232, "H_h_GW and K_sv_GW at 900 eV": 7.74}, "error_in_%": {"H and K_pv at 400 eV": 23.8, "H and K_sv at 400 eV": 8.5, "H_h_GW and K_sv_GW at 900 eV": 2.0}}, {"distance_Å": 1.1, "all_electrons_eV": 4.954, "VASP_eV": {"H and K_pv at 400 eV": 6.093, "H and K_sv at 400 eV": 5.276, "H_h_GW and K_sv_GW at 900 eV": 5.033}, "error_in_%": {"H and K_pv at 400 eV": 23.0, "H and K_sv at 400 eV": 6.5, "H_h_GW and K_sv_GW at 900 eV": 1.6}}, {"distance_Å": 1.2, "all_electrons_eV": 2.997, "VASP_eV": {"H and K_pv at 400 eV": 3.718, "H and K_sv at 400 eV": 3.182, "H_h_GW and K_sv_GW at 900 eV": 3.049}}, {"distance_Å": 1.3, "all_electrons_eV": 1.502, "VASP_eV": {"H and K_pv at 400 eV": 1.973, "H and K_sv at 400 eV": 1.631, "H_h_GW and K_sv_GW at 900 eV": 1.544}}]}, "notes_on_the_results": {"doubts": ["At 0.25 Å a coupled-cluster amplitude is over 0.25, so one determinant describes the pair poorly, and MP2 and CCSD(T) are less sure there."]}, "run_times": ["a free atom's levels in PySCF, in r²SCAN and then Hartree–Fock, to choose its frozen core, 2 runs (1 atoms): 2 to 3 s each on 16 vCPUs (AMD EPYC).", "all-electron runs of a free atom in PySCF: a search of its configurations in r²SCAN, and then LDA, PBE0, ωB97M-V, Hartree–Fock, MP2 and CCSD(T), 2 runs (1 atoms): 9 to 16 s each on 16 vCPUs (AMD EPYC).", "all-electron runs of the pair at each distance in PySCF: a search of its configurations in r²SCAN, and then LDA, PBE0, ωB97M-V, Hartree–Fock, MP2 and CCSD(T) (2 atoms): 956 s on 16 vCPUs (AMD EPYC).", "a search of the pair's configurations, in all-electron Hartree–Fock in PySCF (2 atoms): 30 s on 16 vCPUs (AMD EPYC).", "all-electron r²SCAN single points without spin in PySCF, of the pair and its atoms (2 atoms): 21 s on 16 vCPUs (AMD EPYC)."]}